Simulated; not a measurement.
{"formula": "Cu2Zn(PO4)(OH)3·2H2O", "space_group": "P2_1/c", "property": "band gap", "method": {"name": "HSE06, without phonons or spin–orbit coupling", "program": "dft", "known_error": "In our tests on nine magnetic oxides of copper, HSE06's gap was always wider than the measured one, by 1.4 eV on average."}, "notes": ["Excitations within a partly filled d shell can absorb light far below this gap.", "Coordinates of k are in the reciprocal axes of the conventional cell.", "The remaining notes are on the crystal's structure and ground state.", "r²SCAN can choose the wrong magnetic order, or give one to a crystal that really has none."], "structure": {"cell": {"a": 7.467, "b": 10.172, "c": 9.751, "beta": 102.24}, "sites": [["Cu", "4e", 0.0065, 0.0694, 0.3655], ["Cu", "4e", 0.0436, 0.2486, 0.6401], ["Zn", "4e", 0.4322, 0.075, 0.2881], ["H", "4e", 0.136, 0.0173, 0.1527], ["H", "4e", 0.1604, 0.6795, 0.6191], ["H", "4e", 0.1871, 0.1417, 0.8971], ["H", "4e", 0.2286, 0.6125, 0.9823], ["H", "4e", 0.2442, 0.6876, 0.2871], ["H", "4e", 0.2732, 0.6152, 0.5175], ["H", "4e", 0.3031, 0.0948, 0.7907], ["P", "4e", 0.439, 0.2034, 0.5838], ["O", "4e", 0.0966, 0.5939, 0.9639], ["O", "4e", 0.1225, 0.7157, 0.2362], ["O", "4e", 0.1546, 0.6136, 0.5425], ["O", "4e", 0.1647, 0.0846, 0.2276], ["O", "4e", 0.179, 0.0937, 0.8095], ["O", "4e", 0.2299, 0.2178, 0.5276], ["O", "4e", 0.4678, 0.6581, 0.0345], ["O", "4e", 0.4781, 0.1034, 0.7054], ["O", "4e", 0.4773, 0.6624, 0.3626]], "relaxed_in": "r²SCAN", "starting_structure": "a calculated one from the Materials Project"}, "values": {"band_gap_eV": 4.21, "gap_type": "indirect, but nearly direct", "valence_top_at": "zone-boundary point k = (0, 0, 0.5)", "conduction_bottom_at": "zone-boundary point k = (0.5, 0, 0)", "least_direct_gap_eV": 4.24, "least_direct_gap_at": "zone-boundary point k = (0.5, 0, 0)", "sizes_of_the_largest_moments_within_atomic_spheres_μB": {"Cu": 0.78}}, "ground_state": {"method": "r²SCAN", "program": "dft", "energy_above_hull_meV_per_atom": 8, "band_gap_eV": 1.41, "magnetic_order": "antiferromagnetic"}, "run_times": {"this_property": ["HSE06 single point with band energies (80 atoms, 12 k-points, bands at 6 k-points, spin-polarised): 2.3 min on 32 vCPUs (AMD EPYC)."]}}